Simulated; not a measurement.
{"formula": "Zr2Ag", "space_group": "Cmcm", "property": "Bader charges", "method": {"name": "r²SCAN, with Bader's analysis of the density", "program": "our DFT code", "known_error": "In our tests on over 100 crystals, our DFT code's and VASP's mean charges of an element differed by 0.01 e in the median, and by about 0.3 e at most, in perchlorates, where our DFT code's match a calculation with all the electrons."}, "notes": ["Sites are numbered by element in the order of the structure's list, and are given only where an element's atoms differ by 0.05 e or more.", "A Bader charge is not an oxidation state: in a salt it's usually smaller, and in an alloy it also counts how the atoms share the space.", "Our own script averages the atoms' charges, and gives any maximum of the density on a bond between two like atoms of a non-metal or metalloid to those atoms.", "Electrons between the atoms, as in an electride, count as an atom's unless the density has a maximum there."], "structure": {"cell": {"a": 3.117, "b": 16.032, "c": 5.045}, "sites": [["Zr", "4c", 0, 0.1034, 0.25], ["Zr", "4c", 0, 0.7781, 0.25], ["Ag", "4c", 0, 0.446, 0.25]], "relaxed_in": "r²SCAN", "starting_structure": "a calculated one from the Open Quantum Materials Database"}, "values": {"mean_charges_e": {"Zr": 0.53, "Ag": -1.06}, "charges_of_unlike_sites_e": {"Zr1": 0.88, "Zr2": 0.18}, "mean_basin_volumes_Å3": {"Zr": 20.0, "Ag": 23.1}}, "ground_state": {"method": "r²SCAN", "program": "our DFT code", "energy_above_hull_meV_per_atom": 78, "magnetic_order": "none"}, "notes_on_the_results": {"notes": ["The remaining notes are on the crystal's structure and ground state.", "The crystal lies 78 meV per atom above another structure of this formula, a measured one (COD 1509570) in space group I4/mmm."]}, "run_times": {"this_property": ["Our DFT code, r²SCAN single point with Bader charges (6 atoms, 864 k-points): 27 s on 4 vCPUs (Intel Xeon)."]}}